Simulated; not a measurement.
{"formula": "CaCo(PO4)2", "space_group": "C2/m", "property": "magnetocrystalline anisotropy and orbital moments", "method": {"name": "r²SCAN with spin–orbit coupling, by second variation with a local stand-in for r²SCAN's exchange–correlation kernel in the spins' response", "program": "dft", "known_error": "On 20 ferromagnetic metals in our tests, given their measured structures and orders, it had the measured easy direction for 15 and the anisotropy constant within a factor of two for 10, but another order can reverse its sign."}, "notes": ["The finest k-mesh has 2,560 points, with 88 empty bands and a smearing of 0.1 eV.", "An element's sites are numbered as they come in the structure.", "The remaining notes are on the crystal's structure and ground state.", "r²SCAN+U can choose the wrong magnetic order, or give one to a crystal that really has none."], "caution": "The crystal's structure or ground state is in some doubt; see the notes after the results.", "values": {"anisotropy_constant_MJ_per_m3": null}, "structure": {"cell": {"a": 7.834, "b": 5.276, "c": 6.972, "beta": 93.13}, "sites": [["Ca", "2a", 0, 0, 0], ["Co", "2c", 0, 0, 0.5], ["P", "4i", 0.3648, 0, 0.725], ["O", "4i", 0.2329, 0, 0.5529], ["O", "4i", 0.2876, 0, 0.9216], ["O", "8j", 0.0272, 0.2572, 0.2854]], "relaxed_in": "r²SCAN+U (U = 2.3 eV on Co)", "starting_structure": "a calculated one from the Open Quantum Materials Database"}, "ground_state": {"method": "r²SCAN+U", "program": "dft", "energy_above_hull_meV_per_atom": 98, "magnetic_order": "ferromagnetic"}, "notes_on_the_results": {"notes": ["None of the figures below is given as a value, since it is an oxide or a halide that comes out as a metal, which is often false and then spoils the anisotropy.", "Spin–orbit coupling is added to the collinear state by second variation. In r²SCAN the spin moments within atomic spheres are Co 2.61, O1 0.12, O2 −0.10 μB. This calculation leaves out the U, so its moments and gap differ from the ground state's. The net spin moment gives μ₀M = 0.24 T.", "The easiest direction comes out as [1 0 −0.20]. Spins along [0.20 0 1] cost 1.58 meV per magnetic atom more, and along b, the hardest, 1.59. The barrier between the first two is K = 1.76 MJ/m³.", "Orbital moments within atomic spheres, in second variation, with the spins along [1 0 −0.20] and then along [0.20 0 1], and positive where parallel to the atom's spin: Co 0.069 and 0.041; O1 0.000 and 0.003 μB.", "The remaining notes are on the crystal's structure and ground state.", "The ground state's Fermi level lies about 0.4 eV below a gap of about 0.9 eV, with 1 hole between them for every 12 atoms.", "The crystal comes out as a metal with its U, which suits insulators: a U favours moments, and an order of charges or orbitals that would open a gap can be missed."]}, "run_times": {"this_property": ["r²SCAN single point with force-theorem magnetic anisotropy, 2 runs (12 atoms, 320 k-points, spin-polarised): 48 s and 2.5 min (2,560-point k-mesh for the non-self-consistent bands) on 16 vCPUs (AMD EPYC).", "pymatgen, Ewald sums of magnetic dipoles: 2 s on 4 vCPUs (AMD EPYC).", "Together these used 54 vCPU-minutes."]}}